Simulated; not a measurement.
{"formula": "La2Ni16Cu", "space_group": "R3m", "property": "magnetic ground state among collinear orders", "method": {"name": "r²SCAN", "program": "dft", "known_error": "On metals of V to Ni other than oxides and halides in our tests, it told rightly whether a magnet has a net moment or is an antiferromagnet in 82 of 96, made strong magnets' net moments 14% too large on average, and gave moments to 13 of 22 that have no magnetic order. Its competing phases and elements may have used any of our builds. Put on one zero, their energies agreed within 0.13 meV per atom in nine of ten, but about one magnetic run in fifty ended in another state."}, "notes": ["The moments are spins alone, and a site's is that within a sphere whose radius is about 0.4 of its atom's shortest bond.", "A label such as La1 counts that element's sites, in the structure's order.", "Moments that are too large can reverse the polarisation's sign, as they do in iron.", "In our tests r²SCAN made most magnetic metals' net moments too large, a few by over half. A weak moment can be several times too large, and even a large one may not be real."], "caution": "Some of these results are doubtful; see the notes after them.", "values": {"magnetic_order": "ferromagnetic", "kind_of_order_is_decided_in_this_method": true, "net_moment_μB_per_formula_unit": 7.85, "magnetisation_T": 0.38, "site_moments_μB": {"La1": -0.1, "La2": -0.1, "Ni1": 0.62, "Ni2": 0.53, "Ni3": 0.59, "Ni4": 0.53, "Ni5": 0.63}, "spin_polarisation_at_fermi_level_percent": -69, "list_of_orders": [{"order": "parallel spins", "energy_meV_per_magnetic_atom": 0}, {"order": "no moments", "energy_meV_per_magnetic_atom": 45}]}, "structure": {"cell": {"a": 8.357, "c": 12.06}, "sites": [["La", "3a", 0, 0, 0], ["La", "3a", 0, 0, 0.315], ["Ni", "3a", 0, 0, 0.5587], ["Ni", "9b", 0.1639, 0.8361, 0.8344], ["Ni", "9b", 0.1653, 0.8347, 0.4898], ["Ni", "9b", 0.1689, 0.8311, 0.1459], ["Ni", "18c", -0.0002, 0.2865, 0.6565], ["Cu", "3a", 0, 0, 0.7541]], "relaxed_in": "r²SCAN", "starting_structure": "a calculated one from the Alexandria database"}, "ground_state": {"method": "r²SCAN", "program": "dft", "energy_above_hull_meV_per_atom": 25}, "notes_on_the_results": {"notes": ["By their coarse meshes of k-points, the list's energies can be several meV off.", "The polarisation is averaged over about 0.1 eV, and is negative since it favours the minority spin.", "This is the lowest state found from 13 collinear starts. The list's distances and energies, per Ni, are from rougher runs with fewer k-points, on the structure relaxed from parallel spins. With the two compared states relaxed and with the full k-points, the best other state lies 44 meV per Ni higher."]}}